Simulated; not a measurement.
{"formula": "K2S2O6", "space_group": "P321", "property": "point defect", "of": {"defect": "O vacancy", "site": ["O", "6g", 0.1672, 0.6011, 0.1615]}, "method": {"name": "r²SCAN supercell at one k-point, searched from several starting structures in PBEsol, corrected for its size, and set against HSE06's band edges", "program": "VASP 6.6.1, with our DFT code for the band edges and the permittivity, and pydefect 0.10.1 for the correction", "known_error": "Seven anion vacancies' levels were 0.6 eV from measured ones on average; formation energies were 0.5 eV off for Schottky and Frenkel pairs, nearly all in halides, and a like calculation of neutral oxygen vacancies was 0.8 eV off."}, "notes": ["The remaining notes are on the crystal's structure and ground state.", "The gap in r²SCAN is typically 20 to 30% too narrow, by our tests."], "caution": "Some of these results are doubtful; see the notes after them.", "values": {"stable_charges": null, "transition_levels": null, "formation_energy_with_fermi_level_at_valence_band_top_eV": null, "formation_energy_with_fermi_level_in_mid_gap_eV": null}, "structure": {"cell": {"a": 9.763, "c": 6.31}, "sites": [["K", "3e", 0.2903, 0, 0], ["K", "3f", 0.616, 0, 0.5], ["S", "2c", 0, 0, 0.3263], ["S", "2d", "1/3", "2/3", 0.1057], ["S", "2d", "1/3", "2/3", 0.7623], ["O", "6g", 0.0259, 0.8703, 0.2658], ["O", "6g", 0.1672, 0.6011, 0.1615], ["O", "6g", 0.3015, 0.7928, 0.7018]], "relaxed_in": "r²SCAN", "starting_structure": "a calculated one from the Materials Project"}, "ground_state": {"method": "r²SCAN", "program": "our DFT code", "energy_above_hull_meV_per_atom": 27, "magnetic_order": "none"}, "notes_on_the_results": {"notes": ["By its imaginary polar vibration the perfect crystal would distort at 0 K, and these numbers are for the undistorted form.", "Charges from +2 to −2 were calculated, in a supercell of 60 atoms whose images lie 9.8 Å apart. There, at one mean-value k-point, away from Γ, VASP relaxed nine defect structures with PBEsol, and then, with r²SCAN, the best at each charge that the defect held. A relaxation stops, often at its first step in the second functional, once it is predicted to gain under 4 meV more in the first or 8 meV in the second, and that gain is counted. One that runs out of steps may have up to 50 meV left. The size correction (after Kumagai and Oba) uses a static permittivity taken as 4.4 to 7.5 by axis. In our DFT code's perturbation theory with r²SCAN a polar vibration is imaginary, at 27i cm⁻¹, so the crystal has no static permittivity of its own, and that vibration is taken as real and very soft. Of three sites it is on the one that is lowest at a charge of 0, by 0.01 and 0.11 eV in PBEsol. Its other charges were started only there, and on another site its levels may differ.", "The band edges are HSE06's, by our DFT code, 7.0 eV apart. Aligned by the mean electrostatic potential, HSE06's valence-band top lies 0.65 eV below r²SCAN's, and its conduction-band bottom 0.42 eV above r²SCAN's, whose gap is 5.94 eV with the supercell's settings. Unless it is said below, a deep level stays put while those edges move, so its depth changes by that edge's shift.", "The defect's levels aren't settled, since at a charge of +2 and −2 the whole cell rearranged. Started from the same rearrangement, the perfect supercell gains nothing that matters in PBEsol, so the rearrangement is the defect's own, and reaches too far for this cell.", "The study goes on without counting those runs of the defect, so none of the numbers below is settled. That leaves no calculated state at a charge of +2 and −2, though one there may be stable. It may lie far lower, so any formation energy below may be far too high, and any charge beyond those that were calculated is a guess. As the Fermi level rises through the gap, the defect's charge goes from +1 to 0, then −1. (+1/0) lies 1.47 eV above the valence-band top and 5.54 eV below the conduction-band bottom. (0/−1) lies 5.06 eV above the valence-band top and 1.95 eV below the conduction-band bottom.", "At a charge of 0, its nearest S (at first 1.46 Å away) moves about 0.2 Å inwards. At a charge of −1, with one unpaired electron and 75% of the atoms' spin on two S and two O, its nearest S (at first 1.46 Å away) moves about 0.15 Å inwards. At a charge of +1, with one unpaired electron and 98% of the atoms' spin on five O and two S, its nearest S (at first 1.46 Å away) moves about 0.15 Å inwards.", "Formation energy, not settled: 0.79 eV with the Fermi level in mid-gap (−0.68 eV at the valence-band top and −1.16 eV at the conduction-band bottom), under the conditions of growth that favour the defect most, with a chemical potential, counted from the element at 0 K, of −1.85 eV for O, in equilibrium with elemental S, solid K₂SO₄ from the Materials Project and solid K₂S₂O₇ from the Materials Project. Where the energy is below zero, the defect would form until it had moved the Fermi level. These energies put the crystal 27 meV per atom above its competing phases of other formulas, which is within the functional's error, so it is taken as level with them, which narrows the chemical potentials' range or fixes them.", "At a charge of −1 the defect can capture a hole from the valence-band top, which frees 5.06 eV. Its luminescence isn't settled, since its levels aren't, so these numbers are only for information. The atoms then move, by 5.8 amu^½ Å in mass-weighted distance, and give 2.13 eV to phonons, so the emission peaks at 2.93 eV. Of that relaxation, 0.24 eV is the correction for the cell's size, mostly for the ions' polarisation beyond it. The motion and its forces are only those within the cell. By the forces that set off that motion, the phonons' mean energy is 50 meV, and so the Huang–Rhys factor is 43. That makes the band 0.77 eV wide at half its height in the cold, and 0.89 eV at 300 K. The two states' parabolas cross 1.0 eV up, which is the classical barrier to capture without light. Any error in HSE06's gap passes into these energies.", "At a charge of +2 and −2 at least one starting structure didn't settle, or rearranged the whole cell, and is left out.", "These further numbers aren't settled. States at a charge of +2 and −2 aren't counted, since the whole cell rearranged. If they are counted, then by r²SCAN's own states, at +2, +1, 0, −1 and −2, (+2/+1) lies 0.94 eV above the valence-band top, and (0/−2) lies 2.13 eV below the conduction-band bottom.", "The remaining notes are on the crystal's structure and ground state.", "The crystal's relaxation moved far from the starting structure."]}, "run_times": {"this_property": ["Our DFT code, r²SCAN single point (30 atoms, 36 k-points): 24 s on 4 vCPUs (AMD EPYC).", "Our DFT code, HSE06 single point with band energies (30 atoms, 9 k-points, bands at 3 k-points): 1.7 min on 16 vCPUs (AMD EPYC).", "Our DFT code, r²SCAN single point with band energies (30 atoms, 36 k-points, bands at 4 k-points): 24 s on 4 vCPUs (AMD EPYC).", "Our DFT code, r²SCAN DFPT Γ-point phonons, permittivity and Born charges with their ground state (30 atoms, 36 k-points, further k-points of its own for the field's response): 2.2 min on 16 vCPUs (AMD EPYC).", "pydefect, finite-size charge corrections, 11 runs: 2 to 3 s each on 4 vCPUs, summing to 27 s.", "Its runs, timed or not, include those on the perfect crystal, and any on an element, but not those behind its hull of competing phases."]}}